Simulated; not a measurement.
{"formula": "RbBaPO4", "space_group": "Pnma", "property": "band gap under pressure", "method": {"name": "r²SCAN, from cells of slightly less and more volume with the shape and atoms relaxed, at 0 K", "program": "dft", "known_error": "In our tests of r²SCAN on nine mostly stiff crystals without moments, the gap's dE/d ln V was on average 1.0 eV from the measured one and its dE/dP 7 meV per GPa, though a soft crystal's error per GPa can be many times that."}, "notes": ["The remaining notes are on the crystal's structure and ground state.", "The gap in r²SCAN is typically 20 to 30% too narrow, by our tests."], "structure": {"cell": {"a": 7.832, "b": 5.734, "c": 10.082}, "sites": [["Rb", "4c", 0.1562, 0.25, 0.0872], ["Ba", "4c", 0.4946, 0.25, 0.8067], ["P", "4c", 0.2319, 0.25, 0.4158], ["O", "4c", 0.0342, 0.25, 0.4168], ["O", "4c", 0.2994, 0.25, 0.5606], ["O", "8d", 0.2042, 0.5285, 0.8436]], "relaxed_in": "r²SCAN", "starting_structure": "a calculated one from the Materials Project"}, "values": {"gap_slope_with_pressure_meV_per_GPa": 109, "gap_slope_with_log_volume_eV": -6.46, "least_direct_gap_slope_with_log_volume_eV": -6.46, "hydrostatic_bulk_modulus_GPa": 59.2}, "ground_state": {"method": "r²SCAN", "program": "dft", "energy_above_hull_meV_per_atom": 0, "band_gap_eV": 5.98, "magnetic_order": "none"}, "notes_on_the_results": {"notes": ["With 2% less and more volume (steps of 0.02 in ln V), and the shape and atoms relaxed, the pressure changes by +1.26 and −1.11 GPa, which is a bulk modulus of 59.2 GPa. Each 1% of volume changes a by 0.36%, b by 0.28% and c by 0.36%.", "The r²SCAN gap changes by +128 meV when squeezed and by −130 meV when stretched, so dE/d ln V is −6.46 eV and dE/dP is 109.1 meV per GPa.", "The gap stays direct, so the least direct gap has nearly the same slope."]}, "run_times": {"this_property": ["r²SCAN relaxation in a fixed cell, 8 runs (28 atoms, 90 k-points): from 14 s (1 step) to 26 s (5 steps) on 16 vCPUs (AMD EPYC), summing to 2.8 min.", "r²SCAN single point with band energies, 3 runs (28 atoms, 24 k-points, bands at 52 k-points): 12 to 17 s each on 16 vCPUs (AMD EPYC), summing to 43 s.", "Together these used 56 vCPU-minutes."]}}